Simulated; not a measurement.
{"formula": "CsSnF3", "space_group": "Pnma", "property": "Seebeck coefficient against doping and temperature", "of": {"carriers": "holes"}, "method": {"name": "Boltzmann equation at a constant relaxation time, on HSE06's bands with spin–orbit coupling, as our own script fitted them to its levels and r²SCAN's", "program": "The DFT code and BoltzTraP2 26.3.1", "known_error": "In our only tests with gaps over 1 eV in r²SCAN, on three oxides and TiCoSb, whose gaps reach 2.2 eV, it fell short of all 14 measured coefficients, typically by a third. Our checks add no k-points between the lines that a note describes, so a value can occasionally be off by several times what they show, above all where many bands cross near an edge, as in a supercell."}, "notes": ["Each mass is that of one parabolic band with as many holes and the same conductivity or Seebeck coefficient.", "The values without an axis are for grains of all orientations side by side.", "While one sign of carrier conducts, the coefficient depends on how the relaxation time changes with energy, and not on its length. The second set of values has scattering in proportion to the density of states, which in doped crystals missed measurements by more, nearly always falling short, and sometimes had the wrong sign.", "Doping only moves the Fermi level in the static crystal's bands, which is crude at 10²¹ per cm³. Phonon drag and polarons are left out, and whether the crystal can be so doped or so heated isn't calculated.", "The remaining notes are on the crystal's structure and ground state.", "The gap of a halide in r²SCAN is typically 25 to 35% too narrow, by our tests."], "caution": "Some of these results are doubtful; see the notes after them.", "values": {"net_doping_per_cm3": [1e+18, 1e+19, 1e+20, 1e+21], "seebeck_coefficient_microvolt_per_K": {"300 K": [640, 442, 248, 88], "600 K": [724, 526, 329, 143], "900 K": [768, 570, 372, 180]}, "seebeck_coefficient_with_scattering_by_density_of_states_microvolt_per_K": {"300 K": [594, 396, 204, 68], "600 K": [691, 493, 298, 128], "900 K": [746, 548, 351, 167]}, "seebeck_coefficient_by_axis_microvolt_per_K": {"a": {"300 K": [654, 456, 261, 77], "600 K": [712, 514, 316, 117], "900 K": [742, 544, 346, 147]}, "b": {"300 K": [643, 445, 252, 97], "600 K": [733, 535, 338, 153], "900 K": [778, 579, 381, 189]}, "c": {"300 K": [629, 431, 236, 75], "600 K": [709, 511, 314, 130], "900 K": [754, 556, 358, 168]}}, "conductivity_over_relaxation_time_1e18_per_ohm_m_s": {"300 K": [0.014, 0.14, 1.4, 11], "600 K": [0.012, 0.12, 1.1, 10], "900 K": [0.01, 0.1, 1.0, 9.7]}, "conductivity_over_relaxation_time_by_axis_1e18_per_ohm_m_s": {"a": {"300 K": [0.0053, 0.053, 0.53, 4.7], "600 K": [0.0044, 0.044, 0.43, 3.7], "900 K": [0.0036, 0.036, 0.36, 3.1]}, "b": {"300 K": [0.025, 0.25, 2.4, 21], "600 K": [0.021, 0.21, 2.1, 20], "900 K": [0.02, 0.2, 2.0, 19]}, "c": {"300 K": [0.012, 0.12, 1.2, 8.2], "600 K": [0.0091, 0.09, 0.88, 7.3], "900 K": [0.0076, 0.076, 0.75, 6.7]}}, "fermi_level_below_the_valence_band_top_eV": {"300 K": [-0.13, -0.07, -0.01, 0.09], "600 K": [-0.32, -0.2, -0.08, 0.07], "900 K": [-0.53, -0.35, -0.17, 0.04]}, "conductivity_mass_in_electron_masses": {"300 K": [2.0, 2.0, 2.1, 2.5], "600 K": [2.4, 2.4, 2.5, 2.7], "900 K": [2.7, 2.7, 2.7, 2.9]}, "seebeck_mass_in_electron_masses": {"300 K": [3.1, 3.1, 3.1, 3.1], "600 K": [3.0, 3.0, 3.0, 2.9], "900 K": [2.8, 2.8, 2.8, 2.7]}, "highest_power_factor_over_relaxation_time_1e10_W_per_m_K2_s": {"300 K": 10, "600 K": 22, "900 K": 31}, "doping_at_that_power_factor_per_cm3": {"300 K": 3e+20, "600 K": 7e+20, "900 K": 1e+21}, "seebeck_coefficient_at_that_power_factor_microvolt_per_K": {"300 K": 154, "600 K": 166, "900 K": 180}, "gap_of_these_bands_eV": 4.7}, "structure": {"cell": {"a": 6.824, "b": 4.467, "c": 14.676}, "sites": [["Cs", "4c", 0.0408, 0.25, 0.1453], ["Sn", "4c", 0.451, 0.25, 0.8873], ["F", "4c", 0.0965, 0.25, 0.3663], ["F", "4c", 0.1879, 0.25, 0.9522], ["F", "4c", 0.2936, 0.25, 0.7688]], "relaxed_in": "r²SCAN", "starting_structure": "a measured one from the Crystallography Open Database"}, "ground_state": {"method": "r²SCAN", "program": "dft", "energy_above_hull_meV_per_atom": 10, "magnetic_order": "none"}, "notes_on_the_results": {"notes": ["The bands are r²SCAN's, corrected by a fit to HSE06's own levels at 35 k-points. Near the edges the fit misses a point that is left out of it by about 2 meV, on average.", "The bands have a gap of 4.70 eV, against a gap of 4.10 eV in r²SCAN with spin–orbit coupling.", "The sums count the calculated bands' states within 1.2 eV of the band edges, with BoltzTraP2's limit on the Fermi function's argument (fd._FD_XMAX) set to 60. For the second set, our script finds the mean squared velocity at each energy in bins of 0.005 meV, on up to eight randomly shifted k-meshes.", "BoltzTraP2 interpolated the bands from 1,265 k-points that symmetry leaves distinct, and misses further points near the edges by about 1 meV. The crystal's lattice planes lie up to 14.7 Å apart, so each k-point near a band edge was put on a line of 16 across the zone, at right angles to those planes. As a check, the sums were repeated with lines of half as many, and with a Fourier series that is smoother from one line to the next, each time with other random shifts. That changes the given tables of Seebeck coefficients and conductivities by 2% or less, with a coefficient's size taken as at least 86 μV/K and at most 500.", "The highest power factor is sought among the dopings of 10¹⁷ to 10²¹ per cm³ that give the coefficient the carriers' own sign, and leave the Fermi level within 0.5 eV of the gap. At 900 K it is still rising at one of those limits.", "The remaining notes are on the crystal's structure and ground state.", "The crystal's relaxation began in space group P2_1/c with 20 atoms in the primitive cell, and ended within 0.03 Å of the higher symmetry of space group Pnma."]}, "run_times": {"this_property": ["r²SCAN+SOC single point with band energies, 9 runs (20 atoms, 24 k-points): from 23 s (bands at 4 k-points) to 78 s (bands at 67 k-points) on 16 vCPUs, summing to 6.7 min.", "Gaussian-process model of a hybrid's correction to the bands, 3 runs: 1 to 2 s each on 4 vCPUs (AMD EPYC), summing to 4 s.", "HSE06+SOC single point with band energies, 3 runs (20 atoms, 8 k-points, light settings): from 82 s to 1.7 min (both of those: bands at 9 k-points) on 32 vCPUs, summing to 4.6 min.", "r²SCAN+SOC single point with band energies, 12 runs (20 atoms, 24 k-points): from 61 s (bands at 80 k-points) to 5.4 min (bands at 79 k-points) on 16 vCPUs (Intel Xeon), summing to 26 min.", "BoltzTraP2, band interpolation and Boltzmann transport, 3 runs (20 atoms, 8 bands): from 11 s (637 irreducible k-points) to 30 s (1,265 irreducible k-points) on 4 vCPUs (AMD EPYC), summing to 70 s.", "Together these used 11 vCPU-hours."]}}